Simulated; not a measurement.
{"property": "hyperfine couplings of a paramagnetic defect, as ESR and ENDOR would see them", "host": "wurtzite GaN", "formula": "GaN", "defect": "Cd on a site of Ga next to Zn on a site of Ga", "symbol": "Cd_Ga–Zn_Ga", "charge": -1, "spin_S": "1/2", "method": "Every coupling is calculated by DFT, and not measured, in the plane-wave PAW program VASP 6.6.1 (a patched build), with the tensors as in Szász, Hornos, Marsman and Gali (Phys. Rev. B 88, 075202). Each is under its method's name: the screened hybrid HSE06; DD-PBE0, an unscreened hybrid with a share of 1/ε∞ = 0.184 of exact exchange (with ε∞ from r²SCAN in our DFT code); the meta-GGA r²SCAN; or the GGA PBEsol. With less exact exchange a trapped carrier tends to spread further. The cell has 156 sites, on r²SCAN's lattice from our DFT code, with the Γ point alone, a cutoff of 405 eV and the PAW files Cd_GW, Ga_d_GW, N and Zn_GW. The starting structure and the spin came from an earlier search over sites, shapes and spins, in r²SCAN and HSE06 in our DFT code. HSE06 relaxed it at that spin, aiming at forces under 0.05 eV/Å. Each method was then made self-consistent at that one structure and spin, from HSE06's orbitals. To show the one k-point's error, which is probably smaller in the hybrids, PBEsol was also run on a 2×2×2 Monkhorst–Pack mesh. The contact term includes VASP's perturbative term for the core's polarisation at N, which VASP finds with a GGA's potential in every method. It leaves out the frozen core's polarisation at Cd, Ga and Zn. The calculation is scalar-relativistic, with no spin–orbit coupling, and so has no g shift and no orbital term. It has no vibrations either. Nuclear spins, moments and abundances are from EasySpin's table, after Stone (IAEA INDC(NDS)-0658 and 0650). For Zn the quadrupole moment is from Stone's later table (INDC(NDS)-0833).", "lab_check": "For nuclei other than transition-metal guests' own, the method passed its check against 73 measured couplings of 45 centres: HSE06's median error in a coupling's size was 7%, with 65 within 30%. DD-PBE0's was 7%, r²SCAN's 10% and PBEsol's 19%. HSE06's median error in 16 measured quadrupole couplings' sizes was 8%, and 58 of 71 centres had the point group of their source's model. Signs weren't checked, and many of the measured values were read from abstracts or from others' tables. Another 8 measured centres have no finished calculation.", "known_error": "In tests in HSE06 on a few centres, the largest coupling of the atom with the most spin changed by up to 7% in a cell twice as large (5 centres, in SiC, AlN, Si₃N₄ and HfO₂), by up to 3% with a higher cutoff and finer grids (9 centres), and by under 1% when relaxed further (10). In the first two of those tests, weaker couplings changed by up to 11% and 6%. All of those were at the Γ point. For five more centres in smaller cells of InGaZnO₄, In₂O₃ and ZnO, three of them at a mean-value point, the higher cutoff and finer grids changed none by over 4%. In narrower gaps the spin reaches further, and the errors are larger: for Se⁺ in Si, in PBEsol, 512 sites on a mesh changed the nearest Si's coupling by about 20%, and a weaker one by over a factor of two. Each PAW file was tested on a few small radicals or free ions, against all-electron X2C in PySCF in the same functional, with the coupling's operator by our own code. Each isotope below has VASP's error in a for the worst test with s-like spin, and for the worst with pure p or d spin, whose a comes from polarisation alone, where there was such a test. Those errors are percentages of the all-electron HSE06 value, and a positive one lies on the side away from zero. With p or d spin, much of r²SCAN's and PBEsol's difference from HSE06 in a is this error in the core's treatment, so b and the atoms' spins compare the functionals more fairly. The field gradients weren't tested in that way. Quadrupole couplings of B, Zn, Ga, Ge and In may be somewhat off. Searching 61 defects again, with three times the random moves, found a lower state at 7 of their 183 stable charges (4%).", "definitions": "Couplings are for H = S·A·I, with the state's whole spin S, and include the sign of the isotope's magnetic moment. The isotropic part a is the contact term. The axial part b is half of the dipolar principal value of largest size, so an axial tensor has a + 2b along its axis and a − b across it. At g = 2, 28.0 MHz splits a line by 1 mT. Vzz is the electric field gradient's principal value of largest size, and η is |Vxx − Vyy|/|Vzz|. In the methods other than HSE06, b and Vzz are from the principal values whose axes lie nearest to HSE06's. An atom's spin is the net spin, in electrons, of all the space that is nearer to it than to any other atom, so a vacancy's is shared among its neighbours. The parts by angular momentum are those within its PAW sphere, which misses much of a diffuse orbital and can take in some of a neighbour's. Places are in Å from the defect's middle. They and the axes are in the Cartesian frame of the primitive cell below. A small v is a vacancy.", "notes": ["The a of Zn is rough here, as it leaves out the core's polarisation. VASP's term for that is 13% of it in PBEsol."], "structure_in_HSE06": {"in_words": "One Cd lies on a 4-fold site of Ga, with 4 N at 2.15 to 2.22 Å. One Zn lies on a 4-fold site of Ga, with 4 N at 2.00 to 2.02 Å. Those two atoms are 3.22 Å apart.", "atoms_as_element_x_y_z_spin": ["Cd 1.61 -0.01 0.00 0.04", "Zn -1.61 0.01 0.00 0.02", "N -1.57 1.88 -0.70 0.00", "N -1.57 -0.05 2.01 0.00", "N -0.14 -1.12 -0.79 0.60", "N -3.21 -1.01 -0.70 0.11", "N 1.60 2.01 -0.75 0.02", "N 1.60 -0.05 2.15 0.02", "N 3.34 -1.07 -0.74 0.08"]}, "spin_on_all_atoms_by_element": {"HSE06": {"Cd": 0.04, "Ga": -0.01, "N": 0.95, "Zn": 0.02}, "DD-PBE0": {"Cd": 0.04, "Ga": -0.01, "N": 0.94, "Zn": 0.03}, "r²SCAN": {"Cd": 0.04, "Ga": -0.01, "N": 0.94, "Zn": 0.03}, "PBEsol": {"Cd": 0.04, "Ga": 0.01, "N": 0.91, "Zn": 0.04}, "PBEsol on the mesh": {"Cd": 0.04, "Ga": 0.01, "N": 0.9, "Zn": 0.04}}, "isotopes": {"¹¹¹Cd": {"I": "1/2", "γ/2π_MHz/T": -9.069, "natural_abundance_percent": 12.8, "tests_on_radicals": {"with s-like spin": {"all_electron_a_in_HSE06_MHz": -3658, "VASP's_error_percent": {"HSE06": -2, "r²SCAN": -4, "PBEsol": 2}}, "VASP's_error_in_b_in_HSE06_percent": 3}}, "⁶⁷Zn": {"I": "5/2", "γ/2π_MHz/T": 2.669, "Q_barn": 0.122, "natural_abundance_percent": 4.1, "tests_on_radicals": {"with s-like spin": {"all_electron_a_in_HSE06_MHz": 577, "VASP's_error_percent": {"HSE06": -2, "r²SCAN": -1, "PBEsol": 0}}, "VASP's_error_in_b_in_HSE06_percent": 3}}, "⁶⁹Ga": {"I": "3/2", "γ/2π_MHz/T": 10.248, "Q_barn": 0.171, "natural_abundance_percent": 60.108, "tests_on_radicals": {"with s-like spin": {"all_electron_a_in_HSE06_MHz": 1783, "VASP's_error_percent": {"HSE06": -1, "r²SCAN": -3, "PBEsol": 0}}, "with pure p spin": {"all_electron_a_in_HSE06_MHz": -310, "VASP's_error_percent": {"HSE06": 22, "r²SCAN": 31, "PBEsol": 5}}, "VASP's_error_in_b_in_HSE06_percent": -2}}, "¹⁴N": {"I": "1", "γ/2π_MHz/T": 3.078, "Q_barn": 0.02044, "natural_abundance_percent": 99.632, "tests_on_radicals": {"with s-like spin": {"all_electron_a_in_HSE06_MHz": 127, "VASP's_error_percent": {"HSE06": 2, "r²SCAN": 13, "PBEsol": 5}}, "with pure p spin": {"all_electron_a_in_HSE06_MHz": 26.2, "VASP's_error_percent": {"HSE06": 6, "r²SCAN": 67, "PBEsol": 22}}, "VASP's_error_in_b_in_HSE06_percent": 3}}}, "about_the_shells": "No symmetry was imposed on the runs. The approximate point group has those of the crystal's operations that keep the nearby atoms within 0.07 Å (0.2 Å in a flexible network, if its bonds match), and the main spins and their couplings within 15%, in HSE06 or on a mesh if one was run. Spins and tensors are averaged over it, since the supercell and its k-point often have less symmetry than the defect. Where they split like nuclei by more than that, the group found is too low. A shell is the nuclei of one element that lie about as far from the defect's middle and whose principal values match within about 5% of the largest, by symmetry or by chance. Its values are their mean, and its place, neighbours and axis are those of one of them. Only the defect's own atoms, those with the most spin and the most strongly coupled are given, and none that lies nearly as close to the defect's image in the next cell. The values are for one frozen structure, whose spin can be gathered on fewer atoms than ESR finds. A real centre that hops or tunnels between like distortions shows their average, and one on another of the host's sites may differ.", "approximate_point_group": "C1", "shells": [{"nucleus": "¹¹¹Cd", "count": 1, "role": "the defect's own", "place_Å": "1.61 -0.01 0.00", "from_the_nearest_atom_with_the_most_spin_Å": 2.22, "neighbours": "4 N at 2.15 to 2.22 Å", "spin_on_each_atom": {"HSE06": 0.041, "DD-PBE0": 0.041, "r²SCAN": 0.038, "PBEsol": 0.039, "PBEsol on the mesh": 0.043}, "spin_in_its_sphere_in_HSE06": {"s": -0.011, "p": 0.024, "d": 0.034, "f": 0.003}, "isotropic_a_MHz": {"HSE06": 298, "DD-PBE0": 277, "r²SCAN": 253, "PBEsol": 133, "PBEsol on the mesh": 147}, "axial_b_MHz": {"HSE06": -43.1, "DD-PBE0": -40.7, "r²SCAN": -35.1, "PBEsol": -29.4, "PBEsol on the mesh": -32.2}, "principal_values_in_HSE06_MHz": [349, 334, 212], "axis_of_b_in_HSE06": "0.83 0.45 0.32"}, {"nucleus": "⁶⁷Zn", "count": 1, "role": "the defect's own", "place_Å": "-1.61 0.01 0.00", "from_the_nearest_atom_with_the_most_spin_Å": 2.01, "neighbours": "4 N at 2.00 to 2.02 Å", "spin_on_each_atom": {"HSE06": 0.024, "DD-PBE0": 0.028, "r²SCAN": 0.034, "PBEsol": 0.04, "PBEsol on the mesh": 0.042}, "spin_in_its_sphere_in_HSE06": {"s": -0.007, "p": 0.003, "d": 0.032}, "isotropic_a_MHz": {"HSE06": -31.4, "DD-PBE0": -29.9, "r²SCAN": -29.8, "PBEsol": -17.1, "PBEsol on the mesh": -17.7}, "axial_b_MHz": {"HSE06": -4.27, "DD-PBE0": -4.64, "r²SCAN": -5.13, "PBEsol": -5.19, "PBEsol on the mesh": -5.35}, "principal_values_in_HSE06_MHz": [-40.0, -30.4, -23.9], "axis_of_b_in_HSE06": "0.00 -0.57 0.82", "quadrupole_coupling_eQVzz/h_MHz": {"HSE06": 13.8, "DD-PBE0": 13.8, "r²SCAN": 13.6, "PBEsol": 12.9, "PBEsol on the mesh": 13.4}, "η_in_HSE06": 0.56}, {"nucleus": "⁶⁹Ga", "count": 1, "place_Å": "0.00 -2.87 -0.03", "from_the_nearest_atom_with_the_most_spin_Å": 1.91, "neighbours": "4 N at 1.91 to 1.95 Å", "spin_on_each_atom": {"HSE06": -0.005, "DD-PBE0": -0.004, "r²SCAN": -0.005, "PBEsol": -0.001, "PBEsol on the mesh": -0.001}, "spin_in_its_sphere_in_HSE06": {"s": -0.005, "p": -0.01, "d": 0.008}, "isotropic_a_MHz": {"HSE06": -87.8, "DD-PBE0": -80.5, "r²SCAN": -79.7, "PBEsol": -55.2, "PBEsol on the mesh": -57.6}, "axial_b_MHz": {"HSE06": -1.41, "DD-PBE0": -1.46, "r²SCAN": -1.71, "PBEsol": -1.76, "PBEsol on the mesh": -1.72}, "principal_values_in_HSE06_MHz": [-90.6, -87.1, -85.7], "axis_of_b_in_HSE06": "-0.03 -0.45 0.89", "quadrupole_coupling_eQVzz/h_MHz": {"HSE06": -7.05, "DD-PBE0": -7.48, "r²SCAN": -8.27, "PBEsol": -9.48, "PBEsol on the mesh": -9.02}, "η_in_HSE06": 0.63}, {"nucleus": "⁶⁹Ga", "count": 1, "place_Å": "0.00 -0.98 -2.70", "from_the_nearest_atom_with_the_most_spin_Å": 1.92, "neighbours": "4 N at 1.92 to 1.95 Å", "spin_on_each_atom": {"HSE06": -0.004, "DD-PBE0": -0.003, "r²SCAN": -0.003, "PBEsol": 0.001, "PBEsol on the mesh": 0.001}, "spin_in_its_sphere_in_HSE06": {"s": -0.005, "p": -0.01, "d": 0.009}, "isotropic_a_MHz": {"HSE06": -85.0, "DD-PBE0": -78.2, "r²SCAN": -77.7, "PBEsol": -53.3, "PBEsol on the mesh": -55.5}, "axial_b_MHz": {"HSE06": -1.87, "DD-PBE0": -1.88, "r²SCAN": -2.05, "PBEsol": -2.06, "PBEsol on the mesh": -2.04}, "principal_values_in_HSE06_MHz": [-88.7, -84.7, -81.5], "quadrupole_coupling_eQVzz/h_MHz": {"HSE06": 5.38, "DD-PBE0": 5.18, "r²SCAN": 5.03, "PBEsol": 5.33, "PBEsol on the mesh": 5.22}, "η_in_HSE06": 0.53}, {"nucleus": "¹⁴N", "count": 1, "role": "the one with the most spin in HSE06", "place_Å": "-0.14 -1.12 -0.79", "neighbours": "2 Ga at 1.91 to 1.92 Å, 1 Zn at 2.01 Å and 1 Cd at 2.22 Å", "spin_on_each_atom": {"HSE06": 0.602, "DD-PBE0": 0.553, "r²SCAN": 0.488, "PBEsol": 0.363, "PBEsol on the mesh": 0.386}, "spin_in_its_sphere_in_HSE06": {"s": 0.015, "p": 0.402}, "isotropic_a_MHz": {"HSE06": 21.5, "DD-PBE0": 18.8, "r²SCAN": 33.8, "PBEsol": 11.8, "PBEsol on the mesh": 12.4}, "core's_part_of_a_in_HSE06_MHz": -29.3, "axial_b_MHz": {"HSE06": 28.7, "DD-PBE0": 26.6, "r²SCAN": 23.8, "PBEsol": 17.1, "PBEsol on the mesh": 18.2}, "principal_values_in_HSE06_MHz": [78.8, -7.3, -7.11], "axis_of_b_in_HSE06": "0.97 0.20 0.13", "quadrupole_coupling_eQVzz/h_MHz": {"HSE06": 4.31, "DD-PBE0": 3.91, "r²SCAN": 3.28, "PBEsol": 2.28, "PBEsol on the mesh": 2.46}, "η_in_HSE06": 0.28}, {"nucleus": "¹⁴N", "count": 1, "place_Å": "-3.21 -1.01 -0.70", "from_the_nearest_atom_with_the_most_spin_Å": 3.07, "neighbours": "3 Ga at 1.92 to 1.93 Å and 1 Zn at 2.02 Å", "spin_on_each_atom": {"HSE06": 0.113, "DD-PBE0": 0.122, "r²SCAN": 0.127, "PBEsol": 0.126, "PBEsol on the mesh": 0.133}, "spin_in_its_sphere_in_HSE06": {"s": 0.006, "p": 0.081}, "isotropic_a_MHz": {"HSE06": 11.9, "DD-PBE0": 11.3, "r²SCAN": 14.5, "PBEsol": 9.54, "PBEsol on the mesh": 9.96}, "core's_part_of_a_in_HSE06_MHz": -5.97, "axial_b_MHz": {"HSE06": 5.94, "DD-PBE0": 6.36, "r²SCAN": 6.57, "PBEsol": 6.23, "PBEsol on the mesh": 6.54}, "principal_values_in_HSE06_MHz": [23.7, 5.93, 5.9], "axis_of_b_in_HSE06": "0.96 0.24 0.16", "quadrupole_coupling_eQVzz/h_MHz": {"HSE06": -0.34, "DD-PBE0": -0.32, "r²SCAN": -0.29, "PBEsol": -0.25, "PBEsol on the mesh": -0.25}, "η_in_HSE06": 0.99}, {"nucleus": "⁶⁹Ga", "count": 1, "place_Å": "-3.17 -2.80 -0.04", "from_the_nearest_atom_with_the_most_spin_Å": 3.54, "neighbours": "4 N at 1.92 to 1.96 Å", "spin_on_each_atom": {"HSE06": -0.003, "DD-PBE0": -0.002, "r²SCAN": -0.002, "PBEsol": -0.001, "PBEsol on the mesh": -0.001}, "spin_in_its_sphere_in_HSE06": {"s": -0.001, "p": -0.002, "d": 0.001}, "isotropic_a_MHz": {"HSE06": -20.9, "DD-PBE0": -21.8, "r²SCAN": -26.8, "PBEsol": -22.5, "PBEsol on the mesh": -23.2}, "axial_b_MHz": {"HSE06": 0.42, "DD-PBE0": 0.44, "r²SCAN": 0.56, "PBEsol": 0.64, "PBEsol on the mesh": 0.6}, "principal_values_in_HSE06_MHz": [-21.4, -21.2, -20.0], "axis_of_b_in_HSE06": "0.94 0.32 -0.12", "quadrupole_coupling_eQVzz/h_MHz": {"HSE06": -9.36, "DD-PBE0": -9.14, "r²SCAN": -8.98, "PBEsol": -8.95, "PBEsol on the mesh": -8.75}, "η_in_HSE06": 0.11}, {"nucleus": "⁶⁹Ga", "count": 1, "place_Å": "-3.16 -0.97 -2.63", "from_the_nearest_atom_with_the_most_spin_Å": 3.54, "neighbours": "4 N at 1.92 to 1.95 Å", "spin_on_each_atom": {"HSE06": -0.002, "DD-PBE0": -0.002, "r²SCAN": -0.002, "PBEsol": -0.001, "PBEsol on the mesh": -0.001}, "spin_in_its_sphere_in_HSE06": {"s": -0.001, "p": -0.002, "d": 0.001}, "isotropic_a_MHz": {"HSE06": -17.7, "DD-PBE0": -18.7, "r²SCAN": -23.1, "PBEsol": -20.0, "PBEsol on the mesh": -20.7}, "axial_b_MHz": {"HSE06": 0.37, "DD-PBE0": 0.35, "r²SCAN": 0.44, "PBEsol": 0.49, "PBEsol on the mesh": 0.48}, "principal_values_in_HSE06_MHz": [-18.3, -17.8, -16.9], "axis_of_b_in_HSE06": "0.98 0.16 0.12", "quadrupole_coupling_eQVzz/h_MHz": {"HSE06": -7.16, "DD-PBE0": -7.0, "r²SCAN": -6.82, "PBEsol": -6.96, "PBEsol on the mesh": -6.7}, "η_in_HSE06": 0.06}], "agreement_between_methods": {"about": "Each is against HSE06. The overlap is 1 − Σ|s − s′|/Σ(|s| + |s′|) over all atoms, and is 1 where their spins are the same. The counts and the mean are over the shells above that have a principal value of 5 MHz or more in HSE06, and the mean is of the changes' sizes, in the principal value whose axis lies nearest to that of HSE06's largest.", "DD-PBE0": {"overlap_of_the_atoms'_spins": 0.95, "shells_with_the_same_sign_of_a": "8 of 8", "same_strongest_shell": true, "mean_change_in_the_largest_principal_value_percent": 5}, "r²SCAN": {"overlap_of_the_atoms'_spins": 0.89, "shells_with_the_same_sign_of_a": "8 of 8", "same_strongest_shell": true, "mean_change_in_the_largest_principal_value_percent": 14}, "PBEsol": {"overlap_of_the_atoms'_spins": 0.77, "shells_with_the_same_sign_of_a": "8 of 8", "same_strongest_shell": true, "mean_change_in_the_largest_principal_value_percent": 28}}, "host_crystal": {"space_group": "P6_3mc", "primitive_cell_Å": ["3.1839 0.0000 0.0000", "-1.5920 2.7574 0.0000", "0.0000 0.0000 5.1846"], "supercell_matrix": [[3, -1, 1], [-2, -3, 2], [1, -2, -2]], "nearest_image_Å": 12.6}, "run_times": ["a rough start in PBEsol or PBEsol+U, an HSE06 relaxation, and the couplings in HSE06 and then in the three other methods, and in PBEsol on a mesh, in VASP (156 atoms): 6,918 s on 32 vCPUs (AMD EPYC)."]}